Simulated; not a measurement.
{"formula": "Sr2PtAgZn6", "space_group": "C2/m", "property": "plasma frequency and Fermi velocity", "method": {"name": "r²SCAN", "program": "The DFT code and BoltzTraP2 26.3.1", "known_error": "In our tests on 28 metals, its plasma frequencies missed the measured ones by 13% in the median and were mostly too high, most of all in the magnets Fe and FeSn, at 1.7 and 2.6 times the measured."}, "notes": ["BoltzTraP2 interpolated the bands from 1963 irreducible k-points. The sums over the Fermi surface are at 300 K, without spin–orbit coupling. The plasma frequency is Drude's, unscreened. All electrons are taken to have one mean free path λ, which isn't calculated. Correlations that make electrons heavier are left out."], "values": {"plasma_frequency_eV": 4.02, "rms_fermi_velocity_1e5_m_per_s": 5.17, "resistivity_times_mean_free_path_1e-16_ohm_m2": 16.7, "lowest_plasma_frequency_eV": 3.32, "highest_plasma_frequency_eV": 4.6, "resistivity_times_mean_free_path_along_best_axis_1e-16_ohm_m2": 13.1, "resistivity_times_mean_free_path_along_worst_axis_1e-16_ohm_m2": 23.1}, "structure": {"cell": {"a": 12.788, "b": 5.173, "c": 8.864, "beta": 133.51}, "sites": [["Sr", "4i", 0.2582, 0, 0.7046], ["Pt", "2a", 0, 0, 0], ["Ag", "2d", 0, 0.5, 0.5], ["Zn", "4i", 0.2472, 0, 0.0843], ["Zn", "8j", 0.0258, 0.2514, 0.78]], "relaxed_in": "r²SCAN", "starting_structure": "a calculated one from the Alexandria database"}, "ground_state": {"method": "r²SCAN", "program": "dft", "energy_above_hull_meV_per_atom": 90, "magnetic_order": "none"}, "notes_on_the_results": {"notes": ["The plasma frequency is 4.60 eV along b, 4.02 at 10° from c and 3.32 at 10° from the normal to the bc plane, with a root mean square of 4.02. On their own k-mesh, these sums have 0.49 states per eV and atom at the Fermi level.", "The resistivity times λ is 13.1 × 10⁻¹⁶ Ω m² along b, 16.5 at 12° from c and 23.1 at 12° from the normal to the bc plane, with a harmonic mean of 16.7."]}, "run_times": {"this_property": ["r²SCAN single point with band energies, 7 runs (10 atoms, 240 k-points): from 10 s (bands at 106 k-points) to 46 s (bands at 1,963 k-points) on 16 vCPUs, summing to 2.7 min.", "BoltzTraP2, band interpolation and Boltzmann transport, 4 runs (10 atoms, 5 bands): from 4 s (106 irreducible k-points) to 20 s (1,963 irreducible k-points) on 4 vCPUs (AMD EPYC), summing to 34 s.", "Together these used 46 vCPU-minutes."]}}